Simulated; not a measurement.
{"formula": "V5S3Se", "space_group": "I4/m", "property": "random alloy", "of": {"alloy": "V5(S1-xSex)4", "x": 0.25}, "method": {"name": "r²SCAN on a special quasirandom cell of 54 atoms, at 0 K and without the entropy of mixing", "program": "The DFT code, and icet 4.0 for the arrangement", "known_error": "We have no test on such alloys, and in our tests on eight alloys of two metals, the mixing energy missed the measured or fitted one by 17 meV per atom on average, and by 48 in Cu–Au."}, "notes": ["In our tests on metals, r²SCAN made strong magnets' moments 14% too large on average, and gave moments to many that have no magnetic order, which can also shift a mixing energy.", "Without a U, r²SCAN's gap in a compound with moments on an open d shell can be several times too narrow, or missing.", "The distances are means over each shared site's 6 nearest atoms.", "The formation energy is relative to bcc V, orthorhombic S₈ and trigonal Se."], "caution": "Some of these results are doubtful; see the notes after them.", "values": {"mixing_energy_meV_per_atom": 5.7, "interaction_parameter_eV_per_shared_site": 0.068, "formation_energy_eV_per_atom": -1.022, "net_spin_moment_μB_per_atom": 0.0, "mean_sizes_of_spin_moments_in_atomic_spheres_μB": {"V": 1.82}, "density_g_per_cm3": 4.86, "volume_Å3_per_atom": 16.32, "volume_above_vegards_law_percent": 4.1, "mean_nearest_neighbour_distances_Å": {"V–S": 2.48, "V–Se": 2.58}}, "structure": {"cell": {"a": 9.203, "c": 3.468}, "sites": [["V", "2a", 0, 0, 0], ["V", "8h", 0.3057, 0.3831, 0], [{"S": 0.75, "Se": 0.25}, "8h", 0.0664, 0.2681, 0]], "relaxed_in": "r²SCAN", "starting_structure": "one between the relaxed V5S4 and V5Se4, both begun in the structure of V5S4, which is a measured one from the Crystallography Open Database"}, "ground_state": {"method": "r²SCAN", "program": "dft", "energy_above_hull_meV_per_atom": 93}, "notes_on_the_results": {"notes": ["Those differ slightly, which adds to the error of any difference between the runs, and can by itself fail a check.", "Among measured and predicted phases the hull is of VS (P6_3/mmc), VSe (P6_3/mmc) and V, and lies 87 meV per atom below the end members in this structure, from which the mixing energy is taken.", "The mixing energy takes the end members on the cell's own k-points, and would be 5.7 meV per atom with them on their usual meshes. In our tests on small cells of metals, the k-points left errors of up to 4 meV per atom in the mixing energy.", "The cell's spins were started in the antiferromagnetic order that was found for V5S4. No other start was tried, so a lower state may exist, and a real alloy's spins may be disordered. The mixing energy is taken from each end member's own lowest state, which for V5Se4 is antiferromagnetic.", "The structure is the supercell's average, in V5S4's symmetry, and the atoms lie up to 0.15 Å from its sites. A learned potential took the relaxation's first steps, and DFT finished it."]}, "run_times": {"this_property": ["r²SCAN single point, 5 runs (9 atoms): from 8 s (375 k-points, light settings) to 23 s (375 k-points, spin-polarised, light settings) on 4 vCPUs (AMD EPYC), summing to 67 s.", "r²SCAN single point, 10 runs (spin-polarised): from 6 s (18 atoms, 162 k-points, light settings) to 24 s (18 atoms, 192 k-points, light settings) on 16 vCPUs (AMD EPYC), summing to 2.4 min.", "r²SCAN relaxation, 5 runs (spin-polarised): from 14 s (18 atoms, 144 k-points, 7 steps) to 21 s (9 atoms, 324 k-points, 8 steps) on 16 vCPUs, summing to 90 s.", "r²SCAN single point, 6 runs (spin-polarised, light settings): from 15 s (9 atoms, 360 k-points) to 14 min (18 atoms, 324 k-points) on 16 vCPUs, summing to 17 min.", "r²SCAN single point, 7 runs (9 atoms, spin-polarised): from 18 s (81 k-points) to 58 s (320 k-points, light settings) on 4 vCPUs (AMD EPYC), summing to 5.0 min.", "r²SCAN single point with band energies (18 atoms, 324 k-points, bands at 125 k-points, spin-polarised): 41 s on 16 vCPUs (Intel Xeon).", "The learned potential PET-OMat, first guess at the structure, which DFT may not use (9 atoms): 8 s on 4 vCPUs (Intel Xeon).", "r²SCAN relaxation, 14 runs (spin-polarised): from 12 s (9 atoms, 320 k-points, 3 steps) to 5.4 min (54 atoms, 48 k-points, 7 steps) on 16 vCPUs (AMD EPYC), summing to 11 min.", "r²SCAN single point, 6 runs (9 atoms, light settings): from 9 s (324 k-points) to 15 s (320 k-points, spin-polarised) on 4 vCPUs (AMD EPYC), summing to 83 s.", "r²SCAN single point, 28 runs (spin-polarised): from 7 s (9 atoms, 320 k-points, light settings) to 5.1 min (54 atoms, 120 k-points) on 16 vCPUs (AMD EPYC), summing to 15 min.", "r²SCAN single point with band energies, 4 runs (spin-polarised): from 38 s (18 atoms, 324 k-points, bands at 30 k-points) to 14 min (54 atoms, 120 k-points, bands at 176 k-points) on 16 vCPUs (AMD EPYC), summing to 22 min.", "The learned potential PET-OMat, relaxations of the shaken end members, with the choice of their supercell (54 atoms): 22 s on 4 vCPUs (Intel Xeon).", "icet and the learned potential PET-OMat, search for a special quasirandom structure, and its relaxation to start DFT from (54 atoms): 36 s on 4 vCPUs (Intel Xeon).", "Together these used 19 vCPU-hours.", "Its runs, timed or not, include those on its pure end members."]}}